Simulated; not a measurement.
{"formula": "CoAl2", "space_group": "Fddd", "property": "electric field gradients and quadrupole couplings", "method": {"name": "r²SCAN", "program": "dft", "known_error": "In our tests on 74 crystals, 83 quadrupole couplings of various elements lay typically 10% from the measured ones, and within 25% four times in five, though small ones can be far off."}, "notes": ["The gradients are for atoms at rest. Vzz is the tensor's principal value of largest size. A coupling is the size of eQVzz/h, for the isotope's tabulated quadrupole moment Q (Stone, IAEA, INDC(NDS)-0833, 2021). A site's number counts its element's sites in the structure's order.", "The remaining notes are on the crystal's structure and ground state.", "r²SCAN puts the magnetic metals Cr, Fe and Co too low in energy beside many of their compounds, so one that has been made can seem unstable, most of all where that element is among its competing phases."], "caution": "Some of these results are doubtful; see the notes after them.", "values": {"sites": {"Co": {"Vzz_1e21_V_per_m2": -5.66, "asymmetry": 0.34, "isotope": "59Co", "quadrupole_coupling_size_MHz": 57.5, "highest_NQR_line_MHz": 12.2}, "Al1": {"Vzz_1e21_V_per_m2": -4.19, "asymmetry": 0.8, "Vzz_axis": "at 23° to its shortest bond (to Co)", "isotope": "27Al", "quadrupole_coupling_size_MHz": 14.8, "highest_NQR_line_MHz": 4.06}, "Al2": {"Vzz_1e21_V_per_m2": 4.12, "asymmetry": 0.77, "Vzz_axis": "along c", "isotope": "27Al", "quadrupole_coupling_size_MHz": 14.6, "highest_NQR_line_MHz": 4.01}}}, "structure": {"origin_choice": 2, "cell": {"a": 4.668, "b": 8.682, "c": 16.023}, "sites": [["Co", "16g", 0.125, 0.125, 0.2541], ["Al", "16f", 0.125, 0.2799, 0.125], ["Al", "16g", 0.125, 0.125, 0.5326]], "relaxed_in": "r²SCAN", "starting_structure": "a guess, made by putting other elements into another crystal's structure, and relaxing or resizing it with learned potentials"}, "ground_state": {"method": "r²SCAN", "program": "dft", "energy_above_hull_meV_per_atom": 95, "magnetic_order": "none"}, "notes_on_the_results": {"notes": ["By Löwdin's projections, Al1's p orbital along the axis of Vzz holds 0.87 electrons, and the two across it 0.66 each on average; Al2's p orbital along the axis of Vzz holds 0.59 electrons, and the two across it 0.79 each on average. These counts move charge from anions to cations, so they compare only between sites with like neighbours, and to about 0.03 electron. In our tests such counts followed large changes of a gradient, but not always those of about 10%.", "At Co, a coarser mesh of k-points may change the gradient by up to a quarter, or by 0.04 × 10²¹ V/m² where it is small.", "The remaining notes are on the crystal's structure and ground state.", "Another structure of this formula, one from Alexandria in space group Fd-3m, lies 50 meV per atom below the crystal."]}, "run_times": {"this_property": ["r²SCAN single point with electric field gradients (12 atoms, 1,296 k-points): 16 s on 16 vCPUs (Intel Xeon).", "r²SCAN single point with electric field gradients (12 atoms, 540 k-points): 25 s on 4 vCPUs (Intel Xeon).", "r²SCAN single point (12 atoms, 540 k-points): 13 s on 4 vCPUs (AMD EPYC).", "Together these used 6.8 vCPU-minutes."]}}